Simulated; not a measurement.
{"formula": "NaTl4Br5", "space_group": "Immm", "property": "orbital make-up of the electronic states", "method": {"name": "r²SCAN+rVV10, with Löwdin's projections of the states", "program": "our DFT code", "known_error": "In our tests on 61 crystals, our DFT code and VASP agreed within 0.05 eV on a centre and 1 point on a share nine times in ten, but another choice of orbitals often changes a share by 10 to 60% of itself, and typically moves a centre by 0.1 eV, or by 0.3 for an early metal's d and 0.7 for a metal's p."}, "notes": ["Our DFT code projects the states on free atoms' orbitals, made orthogonal by Löwdin's method, and our own script averages over energy, so counts and shares are approximate.", "A shell's centre is the mean energy of the middle 80% of its filled states, over all its element's atoms, and its marks are the means around their 10% and 90% points. Its count includes its share of the bonds, so a formally empty shell has one too.", "Energies are from the valence-band top, and states are counted down to −17 eV. A shell may have gaps between its marks, so its centre is a mean and needn't be a level. Weight in a distant band can pull a mark far out, and the centre too.", "The shares of the highest filled and the lowest empty state are means over any states that are degenerate with them. Those within 0.3 eV can differ, since a flatter band nearby can outweigh that state.", "The rest of the states lies in shells that aren't named, such as most elements' outer s, or in no orbital, as between the atoms. Most metals' empty p shells aren't projected on, so their neighbours' counts and shares take in part of that weight.", "These states are calculated without spin–orbit coupling, which would split Br 4p and Tl 6p.", "The remaining notes are on the crystal's structure and ground state.", "Without spin–orbit coupling, the gap in r²SCAN+rVV10 of a halide of Tl or Pb is typically about 10% too narrow.", "With spin–orbit coupling a gap in r²SCAN+rVV10 is usually too narrow, so it needn't be nearer the real one than the gap without."], "values": {"filled_shells": {"Tl 6s": {"electrons_per_atom": 1.9, "centre_eV": -3.92, "lower_mark_eV": -5.2, "upper_mark_eV": -0.7}, "Tl 6p": {"electrons_per_atom": 0.8, "centre_eV": null, "lower_mark_eV": null, "upper_mark_eV": -1.5}, "Br 4p": {"electrons_per_atom": 5.4, "centre_eV": -2.07, "lower_mark_eV": -3.7, "upper_mark_eV": -0.9}}, "shares_within_0.3_eV_of_the_valence_band_top_percent": {"Br 4p": 63, "Tl 6s": 33, "Tl 6p": 4, "the rest": 1}, "shares_within_0.3_eV_of_the_conduction_band_bottom_percent": {"Tl 6p": 82, "Br 4p": 4, "Tl 6s": 1, "the rest": 13}, "shares_of_the_highest_filled_state_percent": {"Br 4p": 63, "Tl 6s": 33, "Tl 6p": 3, "the rest": 1}, "shares_of_the_lowest_empty_state_percent": {"Tl 6p": 84, "Br 4p": 2, "the rest": 13}}, "structure": {"cell": {"a": 4.424, "b": 6.481, "c": 23.561}, "sites": [["Na", "2a", 0, 0, 0], ["Tl", "4i", 0, 0, 0.192], ["Tl", "4i", 0, 0, 0.3998], ["Br", "2d", 0.5, 0, 0.5], ["Br", "4j", 0.5, 0, 0.0838], ["Br", "4j", 0.5, 0, 0.2929]], "relaxed_in": "r²SCAN+rVV10", "starting_structure": "a calculated one from the Alexandria database"}, "ground_state": {"method": "r²SCAN+rVV10", "program": "our DFT code", "energy_above_hull_meV_per_atom": 38, "magnetic_order": "none"}, "notes_on_the_results": {"notes": ["Part of Tl 6p lies far down, among the s bands, which pull its lower mark down to −14.4 eV, and can pull its centre too, which comes out at −4.28 eV, so neither is given as a value."]}, "run_times": {"this_property": ["Our DFT code, r²SCAN+rVV10 single point with density of states (10 atoms, 6×6×6 k-mesh, 13×13×13 k-mesh for the density of states): 30 s on 16 vCPUs (AMD EPYC)."]}}